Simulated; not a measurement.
{"conductor": "Ru (hcp)", "grain_boundary": "asymmetric 53° boundary (12 -10 -2 3)/(-4 -6 10 13)", "guest": "O", "series": ["One O atom in each repeat of the asymmetric 53° boundary (12 -10 -2 3)/(-4 -6 10 13) of Ru (hcp)"], "method_of_the_energies": "Plane-wave PAW DFT in our DFT code, at 0 K, without vibrations or spin–orbit coupling. The periodic cell has 288 atoms, and two boundaries about 15 Å apart, which an inversion makes alike. r²SCAN relaxed its atoms (to 0.015 eV/Å, on a coarser mesh, and without the program's test for saddles) and its third vector. The energies are single points on a mesh of 16 k-points in the whole zone, in a single layer along the normal, with a Gaussian smearing of 0.15 eV extrapolated to none, and with the search for lower electronic states on. Those in PBEsol and RPBE are on r²SCAN's structures, scaled evenly to each method's own bulk volume. The plane waves fade out smoothly around 540 eV in r²SCAN, 510 eV in PBEsol and 510 eV in RPBE. The segregation energy is the cost of moving the guest to the boundary from the perfect crystal, so a negative one favours the boundary. In the perfect crystal the guest has the lowest of 3 forms that r²SCAN relaxed, in holes that a learned potential proposed or in an atom's place. That cell is fixed, and has 144 sites and 66 k-points. Any of the host's atoms that are gained or lost count at the bulk's energy. The clean boundary has the same cutoffs and k-points.", "method_of_the_resistance": "Landauer transmission at zero bias between two semi-infinite perfect crystals, from plane-wave PAW DFT in our DFT code, in r²SCAN, PBEsol and LAK (the meta-GGA of Lebeda, Aschebrock and Kümmel), all on one structure. The junction's potential comes from a slab of 432 atoms, with about 15 Å or more of each crystal, k-points that span 38 Å or more, a Gaussian smearing of 0.1 eV and no search for lower electronic states. Each crystal's potential comes from a bulk run of its own. The plane waves fade out smoothly around 540 eV in r²SCAN, 510 eV in PBEsol and 570 eV in LAK. The conductance per area, G, is averaged over the electrons' energies at 300 K, with the atoms at rest, and is summed over 42 inequivalent k-points in r²SCAN, on a fixed mesh of 10×8. With G₁ and G₂ the perfect crystals' ballistic conductances, the specific resistance is 1/G − (1/G₁ + 1/G₂)/2, a formula that takes the arriving electrons' directions to be randomised. 1 fΩ m² is 10⁻¹⁵ Ω m². The junction is one boundary of the periodic cell, cut midway to the next on each side, and not relaxed again. The program's second, refined self-consistent run was left out.", "structure_found_by": "The clean boundary is the lowest that r²SCAN relaxed after a search on learned potentials. The learned potential PET-MAD relaxed one O atom in each of 181 of the boundary's holes, which gave 161 unlike sites that lie within 4 Å of its plane and beside a disturbed atom. This series takes that potential's three lowest, and others spread evenly over its ranks. This one was number 83 from the lowest, and r²SCAN relaxed it, with no annealing. The guests repeat with the cell.", "tests": "For three lone O and C atoms at such boundaries in Ru and Cu, finer meshes at the boundary changed the segregation energy by at most 0.025 eV (2.5%). A finer sum over k-points, with 15 Å of each crystal in place of 11, changed the added resistance by at most 3% of itself. Thicker grains weren't tested with a guest. Without one, grains about 1.7 times as thick changed the resistance by 7% in MoSi2, by 4% in Cu and by under 2% in seven other conductors. On 15 ordered grain boundaries in 11 conductors, 25 Å of each crystal in the slab changed the resistance by at most 0.5%. As a second code, SIESTA with TBtrans repeated 21 of our smaller general boundaries and faults in PBEsol, on the same structures and by the same formula. Of those, 9 had guests, and all were drawn at random. Our DFT code's whole resistance differed from SIESTA's by a median 0.9%, and by at most 19%.", "lab_check": "We found no usable measurement of what a known amount of an impurity adds to a boundary's resistance. On elemental metals' clean boundaries this method missed its lab check, as in earlier studies, since real polycrystals resisted up to several times as much. These energies haven't been compared with measurements.", "geometry": {"chosen": "At random, from the boundaries with unlike planes on the two sides that fit a small periodic cell, are turned by over 15° and lie over 10° from a symmetric one. It stands for a general boundary, but isn't a draw from a real film's.", "lower grain": {"plane": "(12 -10 -2 3)", "along_x": "[-1 -4 5 -6]"}, "upper grain": {"plane": "(-4 -6 10 13)", "along_x": "[-1 -4 5 -6]"}, "disorientation_deg": 53, "that_smallest_equivalent_rotation's_axis_from_the_boundary's_normal_deg": 54, "largest_strain_of_either_grain_in_the_plane_percent": 0.12, "r²SCAN_lattice_constants_A": [2.704, 2.704, 4.262]}, "guests_per_nm2": 0.77, "segregation_energy_eV": {"r²SCAN": -0.94, "PBEsol": -1.02, "RPBE": -0.89}, "resistance": {"r²SCAN": {"specific_resistance_fOhm_m2": 0.821, "conductance_per_fOhm_m2": 0.6889, "perfect_crystal's_ballistic_conductance_per_fOhm_m2": {"lower grain": 1.47, "upper grain": 1.73}, "percent_of_channels_reflected": {"lower grain": 53.0, "upper grain": 60.1}, "percent_that_must_reflect_for_want_of_a_channel_at_the_same_wavevector_of_this_cell": {"lower grain": 0.0, "upper grain": 15.0}, "change_in_the_resistance_on_every_other_k_point_percent": 1.0}, "PBEsol": {"specific_resistance_fOhm_m2": 0.822, "conductance_per_fOhm_m2": 0.6871, "perfect_crystal's_ballistic_conductance_per_fOhm_m2": {"lower grain": 1.46, "upper grain": 1.72}, "percent_of_channels_reflected": {"lower grain": 52.9, "upper grain": 60.0}, "percent_that_must_reflect_for_want_of_a_channel_at_the_same_wavevector_of_this_cell": {"lower grain": 0.0, "upper grain": 15.0}, "change_in_the_resistance_on_every_other_k_point_percent": 0.7}, "LAK": {"specific_resistance_fOhm_m2": 0.83, "conductance_per_fOhm_m2": 0.6851, "perfect_crystal's_ballistic_conductance_per_fOhm_m2": {"lower grain": 1.47, "upper grain": 1.73}, "percent_of_channels_reflected": {"lower grain": 53.3, "upper grain": 60.4}, "percent_that_must_reflect_for_want_of_a_channel_at_the_same_wavevector_of_this_cell": {"lower grain": 0.0, "upper grain": 15.0}, "change_in_the_resistance_on_every_other_k_point_percent": 1.0}}, "its_range_across_methods_as_percent_of_their_mean": 1.1, "resistivity_that_one_such_boundary_across_a_line_every_10_nm_would_add_uOhm_cm": {"r²SCAN": 8.21, "PBEsol": 8.22, "LAK": 8.3}, "the_clean_boundary": {"r²SCAN_energy_J_m2": 2.04, "specific_resistance_fOhm_m2": {"r²SCAN": 0.787, "PBEsol": 0.787, "LAK": 0.795}}, "added_resistance": {"fOhm_m2": {"r²SCAN": 0.034, "PBEsol": 0.034, "LAK": 0.035}, "as_percent_of_the_clean": {"r²SCAN": 4.3, "PBEsol": 4.3, "LAK": 4.4}, "agreement": "Every method has the resistance rise.", "fOhm_m2_on_every_other_k_point": {"r²SCAN": 0.036, "PBEsol": 0.036, "LAK": 0.037}}, "the_boundary": {"about": "In r²SCAN, against the perfect crystal with as many atoms. An atom is disturbed if its dozen or so nearest neighbours lie, as a root mean square, over 0.26 Å from their places on either side. Those counts, the distances and the holes are of the host's atoms alone. A guest's neighbours reach to 1.25 times its shortest bond to another element, allowing for the atoms' sizes.", "guests": [{"height_over_the_boundary's_plane_A": 1.2, "neighbours_A": [["Ru", 1.96], ["Ru", 1.97], ["Ru", 2.01], ["Ru", 2.03]], "Voronoi_volume_A3": 10.5, "Bader_charge_e": -0.97}], "the_guest_in_the_bulk": {"sort": "an added atom", "neighbours_A": [["Ru", 1.88], ["Ru", 1.91], ["Ru", 1.91], ["Ru", 1.91]], "Voronoi_volume_A3": 9.9, "Bader_charge_e": -0.98}, "farthest_that_a_host_atom_moved_A": 1.14, "with_the_guests": {"repeat's_area_A2": 129.8, "excess_volume_A3_per_A2": 0.3, "disturbed_atoms_per_nm2": 34.7, "thickness_of_their_layer_A": 5.8, "change_in_pairs_within_3.24_A_per_nm2": {"Ru–Ru": -20.0}, "shortest_distances_A": {"Ru–Ru": {"here": 2.32, "in_the_bulk": 2.64}}, "roomiest_hole's_distance_to_its_atoms_A": {"here": 2.19, "in_the_bulk": 1.89}}, "clean": {"repeat's_area_A2": 129.8, "excess_volume_A3_per_A2": 0.25, "disturbed_atoms_per_nm2": 33.9, "thickness_of_their_layer_A": 5.7, "change_in_pairs_within_3.24_A_per_nm2": {"Ru–Ru": -14.6}, "shortest_distances_A": {"Ru–Ru": {"here": 2.32, "in_the_bulk": 2.64}}, "roomiest_hole's_distance_to_its_atoms_A": {"here": 2.17, "in_the_bulk": 1.89}}}, "structure": {"repeat_in_the_plane_A": [[11.129, 0.0, 0.0], [1.6223, 11.665, 0.0]], "lower_crystal": {"fills_the_heights_below_A": 0.0, "vectors_A": [[11.129, 0.0, 0.0], [1.6223, 11.665, 0.0], [-1.6306, -4.7782, 0.208]], "atoms_A": [["Ru", 2.94, 4.907, -0.087], ["Ru", 1.634, 3.527, 1.751]]}, "atoms_between_A": [["Ru", 9.806, 6.755, 0.094], ["Ru", 1.311, 0.129, 0.119], ["Ru", 8.179, 1.98, 0.274], ["Ru", 1.299, 7.017, 0.334], ["Ru", 8.17, 8.872, 0.518], ["Ru", 10.803, 2.238, 0.522], ["Ru", 6.542, 4.091, 0.68], ["Ru", 10.779, 9.124, 0.755], ["Ru", 6.525, 10.975, 0.923], ["Ru", 9.147, 4.343, 0.925], ["Ru", 4.906, 6.187, 1.131], ["Ru", 9.14, 11.232, 1.178], ["Ru", 3.27, 1.413, 1.308], ["Ru", 7.521, 6.457, 1.382], ["Ru", 3.254, 8.325, 1.567], ["Ru", 5.878, 1.68, 1.576], ["Ru", 1.657, 3.531, 1.73], ["Ru", 5.878, 8.568, 1.788], ["Ru", 1.618, 10.423, 1.961], ["Ru", 4.284, 3.764, 1.989], ["Ru", 11.121, 5.632, 2.14], ["Ru", 4.239, 10.682, 2.236], ["Ru", 9.5, 0.835, 2.341], ["Ru", 2.619, 5.909, 2.432], ["Ru", 0.993, 1.122, 2.595], ["Ru", 9.492, 7.744, 2.623], ["Ru", 7.838, 2.958, 2.792], ["Ru", 12.105, 8.02, 2.843], ["Ru", 10.486, 3.245, 2.997], ["Ru", 7.822, 9.857, 3.024], ["Ru", 6.249, 5.049, 3.233], ["Ru", 10.451, 10.109, 3.299], ["Ru", 8.861, 5.293, 3.46], ["Ru", 4.565, 0.301, 3.471], ["Ru", 7.152, 0.55, 3.624], ["Ru", 4.59, 7.185, 3.638], ["Ru", 2.963, 2.36, 3.812], ["Ru", 7.204, 7.476, 3.877], ["Ru", 2.915, 9.293, 4.065], ["Ru", 5.582, 2.626, 4.113], ["Ru", 1.341, 4.501, 4.248], ["Ru", 5.534, 9.542, 4.328], ["Ru", 12.401, 11.406, 4.395], ["Ru", 3.984, 4.778, 4.418], ["Ru", 10.857, 6.591, 4.591], ["Ru", 9.146, 1.853, 4.674], ["Ru", 3.845, 11.638, 4.768], ["Ru", 2.276, 6.876, 4.915], ["Ru", 0.663, 2.126, 4.986], ["Ru", 9.174, 8.753, 5.13], ["Ru", 11.743, 8.993, 5.383], ["Ru", 7.553, 3.876, 5.399], ["Ru", 7.463, 10.854, 5.509], ["Ru", 10.163, 4.154, 5.534], ["Ru", 5.892, 6.054, 5.653], ["Ru", 10.018, 11.186, 5.703], ["Ru", 8.544, 6.344, 5.759], ["Ru", 4.217, 1.274, 5.946], ["Ru", 4.187, 8.128, 6.043], ["Ru", 2.796, 3.367, 6.172], ["Ru", 6.88, 8.547, 6.553], ["Ru", 5.344, 3.584, 6.698], ["Ru", 0.334, 0.511, 6.76], ["Ru", 6.737, 1.359, 6.801], ["Ru", 4.98, 10.438, 6.807], ["Ru", 1.124, 5.336, 6.845], ["Ru", 3.695, 5.612, 6.853], ["Ru", 10.524, 7.329, 6.964], ["Ru", 9.24, 1.956, 7.049], ["Ru", 2.394, 9.738, 7.267], ["Ru", 7.358, 6.107, 7.807], ["Ru", 11.125, 10.945, 7.838], ["Ru", 1.497, 2.514, 7.89], ["Ru", 8.46, 10.625, 7.916], ["Ru", 5.162, 7.328, 8.15], ["Ru", 10.422, 3.824, 8.188], ["Ru", 2.509, 7.286, 8.198], ["O", 10.172, 5.779, 8.227], ["Ru", 7.677, 3.609, 8.316], ["Ru", 4.602, 0.324, 8.387], ["Ru", 1.959, 0.066, 8.613], ["Ru", 11.373, 8.559, 8.745], ["Ru", 8.674, 8.143, 8.797], ["Ru", 5.404, 4.868, 8.89], ["Ru", 2.807, 4.594, 9.039], ["Ru", 10.694, 1.277, 9.104], ["Ru", 6.476, 9.464, 9.141], ["Ru", 8.083, 1.024, 9.186], ["Ru", 3.878, 9.201, 9.422], ["Ru", 11.774, 5.913, 9.425], ["Ru", 5.811, 2.324, 9.531], ["Ru", 8.98, 5.594, 9.778], ["Ru", 3.177, 2.089, 9.846], ["Ru", 1.634, 10.447, 9.858], ["Ru", 10.063, 10.213, 10.116], ["Ru", 6.777, 6.887, 10.144], ["Ru", 0.897, 3.322, 10.282], ["Ru", 4.136, 6.631, 10.354], ["Ru", 7.768, 11.425, 10.436], ["Ru", 9.378, 3.056, 10.52], ["Ru", 1.88, 7.895, 10.689], ["Ru", 5.182, 11.183, 10.708], ["Ru", 7.087, 4.298, 10.901], ["Ru", 10.376, 7.642, 10.941], ["Ru", 1.249, 0.786, 11.118], ["Ru", 4.489, 4.047, 11.124], ["Ru", 8.093, 8.902, 11.288], ["Ru", 9.753, 0.5, 11.362], ["Ru", 2.203, 5.322, 11.524], ["Ru", 5.487, 8.647, 11.547], ["Ru", 7.439, 1.771, 11.666], ["Ru", 10.717, 5.069, 11.786], ["Ru", 3.228, 9.889, 11.911], ["Ru", 4.837, 1.521, 11.944], ["Ru", 11.709, 9.63, 12.179], ["Ru", 8.432, 6.33, 12.181], ["Ru", 2.544, 2.775, 12.338], ["Ru", 5.806, 6.065, 12.407], ["Ru", 9.41, 10.889, 12.569], ["Ru", 11.05, 2.52, 12.592], ["Ru", 3.525, 7.343, 12.781], ["Ru", 6.8, 10.638, 12.784], ["Ru", 8.766, 3.774, 12.971], ["Ru", 12.023, 7.08, 13.008], ["Ru", 2.894, 0.232, 13.169], ["Ru", 6.143, 3.523, 13.209], ["Ru", 9.737, 8.349, 13.39], ["Ru", 1.886, 11.633, 13.416], ["Ru", 3.843, 4.785, 13.611], ["Ru", 7.118, 8.088, 13.623], ["Ru", 9.084, 1.236, 13.806], ["Ru", 1.241, 4.524, 13.831], ["Ru", 4.831, 9.348, 14.016], ["Ru", 6.481, 0.983, 14.031], ["Ru", 10.075, 5.786, 14.23], ["Ru", 2.217, 9.092, 14.251], ["Ru", 4.191, 2.24, 14.414], ["Ru", 7.463, 5.528, 14.473], ["Ru", 11.055, 10.35, 14.63], ["Ru", 1.574, 1.978, 14.669], ["Ru", 5.157, 6.792, 14.852], ["Ru", 8.428, 10.089, 14.885], ["Ru", 10.408, 3.242, 15.05], ["Ru", 2.538, 6.531, 15.096]], "upper_crystal": {"fills_the_heights_above_A": 15.171, "vectors_A": [[11.129, 0.0, 0.0], [1.6223, 11.665, 0.0], [-5.8868, -3.5539, 0.2078]], "atoms_A": [["Ru", 3.855, 4.786, 13.595], ["Ru", 2.548, 6.535, 15.084]]}}, "run_times": ["relaxations of the guest in the boundary's holes, on the learned potential PET-MAD (288 atoms): 645 s on 32 vCPUs (Intel Xeon).", "r²SCAN relaxation of the boundary with its guest, in our DFT code (288 atoms): 31 s on one H200.", "r²SCAN single points of the grains' perfect crystals, in our DFT code, 2 runs (2 atoms): 6 to 27 s each on one H200.", "r²SCAN relaxation of the clean boundary, in our DFT code (286 atoms): 12 s on one H200.", "relaxations of the guest in the perfect crystal's holes, on the learned potential PET-MAD (145 atoms): 95 s on 16 vCPUs (Intel Xeon).", "r²SCAN relaxation of the guest in the perfect crystal, in our DFT code, 3 runs (144 to 145 atoms): 184 to 344 s each on 16 vCPUs (AMD EPYC).", "r²SCAN single point of the perfect supercell, in our DFT code (144 atoms): 56 s on 16 vCPUs (AMD EPYC).", "r²SCAN single point of the guest in the perfect crystal, in our DFT code (145 atoms): 90 s on one H200.", "r²SCAN single point of the perfect supercell, in our DFT code (144 atoms): 72 s on one H200.", "PBEsol relaxation of the bulk, in our DFT code (2 atoms): 8 s on 16 vCPUs (AMD EPYC).", "PBEsol single point of the guest in the perfect crystal, in our DFT code (145 atoms): 56 s on one H200.", "PBEsol single point of the perfect supercell, in our DFT code (144 atoms): 40 s on one H200.", "RPBE relaxation of the bulk, in our DFT code (2 atoms): 9 s on 16 vCPUs (AMD EPYC).", "RPBE single point of the guest in the perfect crystal, in our DFT code (145 atoms): 57 s on one H200.", "RPBE single point of the perfect supercell, in our DFT code (144 atoms): 44 s on one H200.", "r²SCAN single point of the bicrystal with its guests, in our DFT code (288 atoms): 113 s on one H200.", "PBEsol single point of the bicrystal with its guests, in our DFT code (288 atoms): 57 s on one H200.", "PBEsol single points of the grains' perfect crystals, in our DFT code (2 atoms): 13 s on one H200.", "RPBE single point of the bicrystal with its guests, in our DFT code (288 atoms): 57 s on one H200.", "RPBE single points of the grains' perfect crystals, in our DFT code (2 atoms): 12 s on one H200.", "r²SCAN single point of the bicrystal, in our DFT code (286 atoms): 119 s on one H200.", "PBEsol single point of the bicrystal, in our DFT code (286 atoms): 53 s on one H200.", "RPBE single point of the bicrystal, in our DFT code (286 atoms): 68 s on one H200.", "r²SCAN transmission in our DFT code, 2 runs (431 to 432 atoms): 468 to 485 s each on one H200.", "PBEsol transmission in our DFT code, 2 runs (431 to 432 atoms): 419 to 433 s each on one H200.", "LAK transmission in our DFT code, 2 runs (431 to 432 atoms): 505 to 567 s each on one H200.", "r²SCAN relaxation of the boundary with its guests taken out again, in our DFT code (286 atoms): 31 s on one H200."]}